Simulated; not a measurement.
{"formula": "Cs2GeCl6", "space_group": "Fm-3m", "property": "point defect", "of": {"defect": "interstitial Ge"}, "method": {"name": "HSE06 supercell at one k-point, with the atoms held where r²SCAN+rVV10 left them after a search in PBEsol, and corrected for its size", "program": "VASP 6.6.1, with our DFT code for the band gap and the permittivities, and pydefect 0.10.1 for the correction"}, "notes": ["Charges from +4 to 0 were calculated, in a supercell of 54 atoms whose images lie 12.4 Å apart. There, at one mean-value k-point, away from Γ, VASP relaxed 19 defect structures with PBEsol, and then, with r²SCAN+rVV10, the best at each charge that the defect held. A relaxation stops, often at its first step in the second functional, once it is predicted to gain under 4 meV more in the first or 8 meV in the second, and that gain is counted. One that runs out of steps may have up to 50 meV left. The size correction (after Kumagai and Oba) uses a static permittivity of 5.0.", "Only its likeliest places were calculated, so a lower one may have been missed. Only the nearest neighbours are listed, so longer bonds may be left out.", "The remaining notes are on the crystal's structure and ground state.", "The gap of a halide in r²SCAN+rVV10 is typically 25 to 35% too narrow, by our tests."], "caution": "Some of these results are doubtful; see the notes after them.", "values": {"host_band_gap_eV": 3.46, "stable_charges": [4, 2, 0], "further_charges_may_be_stable": true, "transition_levels": [{"charges": "+4/+2", "above_valence_band_eV": 1.97, "below_conduction_band_eV": 1.5}, {"charges": "+2/0", "above_valence_band_eV": 2.62, "below_conduction_band_eV": 0.84}]}, "structure": {"cell": {"a": 10.147}, "sites": [["Cs", "8c", 0.25, 0.25, 0.25], ["Ge", "4a", 0, 0, 0], ["Cl", "24e", 0.2281, 0, 0]], "relaxed_in": "r²SCAN+rVV10", "starting_structure": "a measured one from the Crystallography Open Database"}, "ground_state": {"method": "r²SCAN+rVV10", "program": "our DFT code", "energy_above_hull_meV_per_atom": 0, "magnetic_order": "none"}, "notes_on_the_results": {"notes": ["VASP then ran HSE06 on five of the defect's structures and on the perfect cell, with the atoms held. Those are the states that were stable in r²SCAN or might become so, and the hybrid hasn't tested any other charge. The valence-band top is the perfect cell's highest level, moved by r²SCAN's step from its k-point to the true top, and the gap of 3.5 eV is HSE06's by our DFT code.", "As the Fermi level rises through the gap, the defect's charge goes from +4 to +2, then 0. (+4/+2) lies 1.97 eV above the valence-band top and 1.50 eV below the conduction-band bottom. It takes more than one electron at once (negative U), and there the charge +3 lies 0.29 eV higher. (+2/0) lies 2.62 eV above the valence-band top and 0.84 eV below the conduction-band bottom. It takes more than one electron at once (negative U), and there the charge +1 lies 0.55 eV higher. No negative state was found to be stable in the gap.", "Counting from the valence-band top, the study from r²SCAN+rVV10's energies, in the same gap, has (+4/+2) at 1.83 eV; (+2/0) at 2.59 eV.", "At a charge of +2, it has 6 Cl at 2.55 to 2.66 Å. At a charge of 0, it has 1 Ge at 2.47 Å, 3 Cl at 2.47 Å and 1 Cs at 3.27 Å, and one Cs atom has moved 0.7 Å away from it. At a charge of +4, it has 6 Cl at 2.30 Å.", "At a charge of +4 at least one starting structure didn't settle, or rearranged the whole cell, and is left out. No run was made at a negative charge, since the search stops where PBEsol shows no level of the defect's own for more electrons, so such a state isn't ruled out.", "HSE06 often makes so wide a gap too narrow, by a few tenths of an eV or, in the widest, by over 2 eV, so levels may lie further from one edge or both than is given, and one just inside the true gap may be missed."], "on_the_method": {"known_error": "This sort of defect wasn't checked systematically, but donors' levels deeper than 0.1 eV were 0.3 eV from measured ones on average, and anion vacancies' 0.5 eV."}}, "run_times": {"this_property": ["Our DFT code, r²SCAN single point, 2 runs (9 atoms): 6 s (4×4×4 k-mesh) and 7 s (6×6×6 k-mesh) on 4 vCPUs (AMD EPYC).", "Our DFT code, r²SCAN single point with band energies, 2 runs (9 atoms, 4×4×4 k-mesh): 6 s (bands at 20 k-points) and 6 s (bands at 2 k-points) on 4 vCPUs (AMD EPYC).", "Our DFT code, HSE06 single point (9 atoms, 4×4×4 k-mesh): 11 s on 16 vCPUs (AMD EPYC).", "Our DFT code, r²SCAN single point with band energies (9 atoms, 4×4×4 k-mesh, bands at 4 k-points): 7 s on 4 vCPUs (Intel Xeon).", "Our DFT code, r²SCAN DFPT Γ-point phonons, permittivity and Born charges with their ground state (9 atoms, 4×4×4 k-mesh, further k-points of its own for the field's response): 11 s on 16 vCPUs (AMD EPYC).", "pydefect, finite-size charge corrections, 22 runs: 2 to 3 s each on 4 vCPUs, summing to 49 s.", "Its runs, timed or not, include those on the perfect crystal, and the semilocal search for the defect's structures."]}}